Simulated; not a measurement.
{"formula": "BaMgO2", "space_group": "Cmcm", "property": "point defect", "of": {"defect": "K on Ba's site"}, "method": {"name": "r²SCAN supercell at one k-point, searched from several starting structures in PBEsol, relaxed in VASP, given its energies by single points in our DFT code, corrected for its size, and set against HSE06's band edges", "program": "VASP 6.6.1 for the supercells' structures, with our DFT code for their energies, our DFT code for the band edges and the permittivity, and pydefect 0.10.1 for the correction", "known_error": "Twenty-four acceptors' levels were 0.26 eV from measured ones on average, and mostly too deep, and localised holes were up to 0.8 eV too deep; formation energies were 0.5 eV off for Schottky and Frenkel pairs, nearly all in halides, and a like calculation of neutral oxygen vacancies was 0.8 eV off. All those tests but the oxygen vacancies' had VASP's energies for the supercells, and not our DFT code's. The cells weren't relaxed again in our DFT code, which would usually change the energies only slightly. A capture's relaxation and emission peak are more sensitive to that."}, "notes": ["Charges from +1 to −1 were calculated, in a supercell of 48 atoms whose images lie 10.0 Å apart. There, at one mean-value k-point, away from Γ, VASP relaxed nine defect structures with PBEsol, and then, with r²SCAN, the best at each charge that the defect held. A relaxation stops, often at its first step in the second functional, once it is predicted to gain under 4 meV more in the first or 8 meV in the second, and that gain is counted. One that runs out of steps may have up to 50 meV left. The size correction (after Kumagai and Oba) uses a static permittivity of 13 to 21 by axis.", "The remaining notes are on the crystal's structure and ground state.", "The gap in r²SCAN is typically 20 to 30% too narrow, by our tests."], "caution": "Some of these results are doubtful; see the notes after them.", "structure": {"cell": {"a": 3.484, "b": 12.075, "c": 5.985}, "sites": [["Ba", "4c", 0, 0.3717, 0.25], ["Mg", "4c", 0, 0.1039, 0.25], ["O", "4a", 0, 0, 0], ["O", "4c", 0, 0.6887, 0.25]], "relaxed_in": "r²SCAN", "starting_structure": "a calculated one from the Open Quantum Materials Database"}, "values": {"host_band_gap_eV": 4.68, "stable_charges": [0, -1], "further_charges_may_be_stable": true, "transition_levels": [{"charges": "0/-1", "above_valence_band_eV": 0.81, "below_conduction_band_eV": 3.87, "kind": "hole localised at the defect"}], "formation_energy_with_fermi_level_at_valence_band_top_eV": {"0": 1.01, "-1": 1.82}, "formation_energy_with_fermi_level_in_mid_gap_eV": -0.53, "growth_for_these_energies": {"favours_the_defect": "most", "chemical_potentials_from_elements_at_0_K_eV": {"K": -1.2, "Ba": -4.36}, "in_equilibrium_with": ["the phases into which the crystal would decompose, in its place", "solid BaO from the Materials Project", "solid K₂O₂ from the Materials Project"]}, "unpaired_electrons": {"0": 1, "-1": 0}, "capture_of_a_carrier": {"charge_before": 0, "captures": "electron", "zero_phonon_line_eV": 3.87, "relaxation_energy_eV": 0.81, "mean_phonon_energy_meV": 48, "huang_rhys_factor": 16.8, "classical_barrier_to_nonradiative_capture_eV": 2.89, "emission_peak_if_radiative_eV": 3.06, "emission_width_at_300_K_eV": 0.54}}, "ground_state": {"method": "r²SCAN", "program": "our DFT code", "energy_above_hull_meV_per_atom": 72, "magnetic_order": "none"}, "notes_on_the_results": {"notes": ["Aligned by the mean electrostatic potential, HSE06's valence-band top lies 0.77 eV below r²SCAN's, and its conduction-band bottom 0.25 eV above r²SCAN's, whose gap is 3.66 eV with the supercell's settings. Unless it is said below, a deep level stays put while those edges move, so its depth changes by that edge's shift.", "The formation energies and levels are from single points in our DFT code with r²SCAN, at the same k-point, on the structures that VASP relaxed: the perfect cell's and the defect's at charges of +1 and −1, and also as the trapped hole distorts it. The elements' energies are our DFT code's too, as the chemical potentials are. The structures, the spins, the orbitals that decide which states count and the relaxation that follows a capture are VASP's. So are r²SCAN's own gap and band edges above, and the energy by which the perfect crystal traps a carrier, which therefore compares only roughly with the energies here.", "At the level (0/−1) the hole is localised on a single O (one with 3 Ba, 1 K and 2 Mg neighbours). Its energy is taken from the orbital that it empties, in the distorted cell with that orbital filled, since r²SCAN would spread it out, and moves with the valence-band top from r²SCAN to HSE06. It isn't known whether the defect can turn positive, since no starting structure put a second hole into the first one's distortion.", "At a charge of −1, it has 8 O at 2.84 to 3.17 Å, 7 Mg at 3.18 to 3.46 Å and 2 Ba at 3.41 Å, where Ba had 8 O at 2.77 to 3.08 Å, 7 Mg at 3.23 to 3.48 Å and 2 Ba at 3.48 Å. At a charge of 0 the defect has the localised hole. 71% of its orbital is on one O, with 7% on another O nearby. The first O's 2 bonds to Mg, of 2.00 Å, lengthen by 0.07 Å, its 3 bonds to Ba, of 2.79 to 3.07 Å, change by between −0.01 and +0.17 Å, and its bond to K, of 2.86 Å, lengthens by 0.11 Å.", "These energies put the crystal 72 meV per atom above its competing phases of other formulas, so it is taken as level with them, which narrows the chemical potentials' range or fixes them.", "At a charge of 0 the defect can capture an electron from the conduction-band bottom, which frees 3.87 eV. The atoms then move, by 2.1 amu^½ Å in mass-weighted distance, and give 0.81 eV to phonons, so the emission peaks at 3.06 eV. Of that relaxation, 0.40 eV is the correction for the cell's size, mostly for the ions' polarisation beyond it. The motion and its forces are only those within the cell. By the forces that set off that motion, the phonons' mean energy is 48 meV, and so the Huang–Rhys factor is 17. That makes the band 0.47 eV wide at half its height in the cold, and 0.54 eV at 300 K. The two states' parabolas cross 2.9 eV up, which is the classical barrier to capture without light. Any error in HSE06's gap passes into these energies. Stiff modes rule the phonons' mean energy, so the Huang–Rhys factor is a lower bound. In our tests in GaN, this method's emission peaks were 0.15 to 0.9 eV too low.", "By this method a hole also traps itself in the perfect crystal, by 0.39 eV, so no more than the rest of its depth binds it to the defect.", "With the Fermi level at the valence-band top, the formation energy is 2.10 eV at a charge of +1. By these runs that charge is never stable, and in a larger cell the defect may not keep it.", "O₂ is taken as no richer than at 1000 K and 1 bar, and all else is at 0 K. With the Fermi level less than 2.87 eV below the conduction-band bottom its energy is below zero, so it would form until it had pushed the Fermi level back. No growth is in equilibrium with so unstable a crystal. Its own atoms' chemical potentials are on average 0.07 eV higher than those that are used, and one element's may be many times that, which would shift the formation energies, but not the levels.", "Only the nearest neighbours are listed, so longer bonds may be left out. HSE06 often makes so wide a gap too narrow, by a few tenths of an eV or, in the widest, by over 2 eV, so levels may lie further from one edge or both than is given, and one just inside the true gap may be missed. The edges' error also passes into the formation energies of charged states, and of those with a shallow or localised carrier.", "The remaining notes are on the crystal's structure and ground state.", "The crystal's relaxation began in space group Pnma with 16 atoms in the primitive cell, and ended within 0.03 Å of the higher symmetry of space group Cmcm.", "Another structure of this formula, one from the Materials Project in space group P3_121, lies 17 meV per atom below the crystal."]}, "run_times": {"this_property": ["Our DFT code, r²SCAN single point (8 atoms, 80 k-points): 7 s on 4 vCPUs (Intel Xeon).", "Our DFT code, HSE06 single point with band energies (8 atoms, 48 k-points, bands at 1 k-point): 15 s on 16 vCPUs (Intel Xeon).", "Our DFT code, r²SCAN single point with band energies (8 atoms, 162 k-points, bands at 4 k-points): 9 s on 4 vCPUs (Intel Xeon).", "Our DFT code, r²SCAN DFPT Γ-point phonons, permittivity and Born charges with their ground state (8 atoms, 80 k-points, further k-points of its own for the field's response): 12 s on 16 vCPUs (AMD EPYC).", "pydefect, finite-size charge corrections, 15 runs: 1 to 4 s each on 4 vCPUs, summing to 29 s.", "Our DFT code, r²SCAN single point, 4 runs (48 atoms, 1 k-point): from 14 s (charged cell) to 19 s on 4 vCPUs (Intel Xeon), summing to 65 s.", "Our DFT code, r²SCAN single point with band energies (8 atoms, 162 k-points, bands at 16 k-points): 13 s on 4 vCPUs (Intel Xeon).", "Its runs, timed or not, include those on the perfect crystal, and any on an element, but not those behind its hull of competing phases."]}}